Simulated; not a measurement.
{"formula": "Y2Bi2O7", "space_group": "P2_1", "property": "band gap", "method": {"name": "HSE06, without phonons or spin–orbit coupling, but for the values that name the coupling", "program": "dft", "known_error": "In our tests on 150 semiconductors to which it gave 1 to 4 eV, HSE06 missed the measured gap by 0.3 eV on average, and was up to about 1 eV too narrow in ionic ones."}, "notes": ["The change that spin–orbit coupling makes to the gap is from HSE06 made self-consistent with it.", "Coordinates of k are in the reciprocal axes of the conventional cell."], "structure": {"cell": {"a": 8.407, "b": 5.556, "c": 13.847, "beta": 98.23}, "sites": [["Y", "2a", 0.1226, 0, 0.0432], ["Y", "2a", 0.2721, 0.4428, 0.8702], ["Y", "2a", 0.3116, 0.8717, 0.6494], ["Y", "2a", 0.3209, 0.4459, 0.4519], ["Bi", "2a", 0.0061, 0.931, 0.7918], ["Bi", "2a", 0.0081, 0.4243, 0.5993], ["Bi", "2a", 0.3529, 0.9379, 0.2923], ["Bi", "2a", 0.4294, 0.4512, 0.154], ["O", "2a", 0.0499, 0.2257, 0.9053], ["O", "2a", 0.1023, 0.7177, 0.9246], ["O", "2a", 0.1195, 0.7049, 0.522], ["O", "2a", 0.141, 0.6971, 0.33], ["O", "2a", 0.1439, 0.5886, 0.7219], ["O", "2a", 0.1635, 0.1692, 0.3759], ["O", "2a", 0.2127, 0.2267, 0.5837], ["O", "2a", 0.2118, 0.2551, 0.1756], ["O", "2a", 0.3096, 0.7795, 0.1411], ["O", "2a", 0.3329, 0.0815, 0.8129], ["O", "2a", 0.3792, 0.3149, 0.0172], ["O", "2a", 0.4404, 0.5465, 0.3123], ["O", "2a", 0.4527, 0.6426, 0.7853], ["O", "2a", 0.4648, 0.7017, 0.5518]], "relaxed_in": "r²SCAN", "starting_structure": "a calculated one from the Alexandria database"}, "values": {"band_gap_eV": 2.36, "gap_type": "indirect, but nearly direct", "valence_top_at": "zone-boundary point k = (0, 0.5, 0)", "conduction_bottom_at": "zone-boundary point k = (0, 0, 0.5)", "least_direct_gap_eV": 2.39, "least_direct_gap_at": "Γ", "band_gap_with_spin_orbit_eV": 2.4, "least_direct_gap_with_spin_orbit_eV": 2.41}, "ground_state": {"method": "r²SCAN", "program": "dft", "energy_above_hull_meV_per_atom": 76, "band_gap_eV": 1.63, "band_gap_with_spin_orbit_eV": 1.65, "magnetic_order": "none"}, "run_times": {"this_property": ["HSE06 single point with band energies (44 atoms, 18 k-points, bands at 8 k-points): 2.6 min on 32 vCPUs (Intel Xeon).", "HSE06 single point with band energies (44 atoms, 9 k-points, bands at 3 k-points): 98 s on 16 vCPUs (AMD EPYC).", "HSE06+SOC single point with band energies (44 atoms, 9 k-points, bands at 3 k-points): 12 min on 32 vCPUs (AMD EPYC).", "Together these used 8.3 vCPU-hours."]}}